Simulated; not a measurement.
{"formula": "V2Pd9Ga", "space_group": "P4/mmm", "property": "Bader charges", "method": {"name": "r²SCAN, with Bader's analysis of the density", "program": "our DFT code", "known_error": "In our tests on over 100 crystals, our DFT code's and VASP's mean charges of an element differed by 0.01 e in the median, and by about 0.3 e at most, in perchlorates, where our DFT code's match a calculation with all the electrons."}, "notes": ["Sites are numbered by element in the order of the structure's list, and are given only where an element's atoms differ by 0.05 e or more.", "A Bader charge is not an oxidation state: in a salt it's usually smaller, and in an alloy it also counts how the atoms share the space.", "Our own script averages the atoms' charges, and gives any maximum of the density on a bond between two like atoms of a non-metal or metalloid to those atoms.", "Electrons between the atoms, as in an electride, count as an atom's unless the density has a maximum there.", "The remaining notes are on the crystal's structure and ground state.", "r²SCAN can give a metal moments that are too large, or that the real one lacks, and can choose the wrong order."], "values": {"mean_charges_e": {"V": 1.3, "Pd": -0.36, "Ga": 0.66}, "charges_of_unlike_sites_e": {"Pd1": -0.26, "Pd2": -0.41, "Pd3": -0.41, "Pd4": -0.34}, "mean_basin_volumes_Å3": {"V": 10.0, "Pd": 15.8, "Ga": 12.2}}, "structure": {"cell": {"a": 3.864, "c": 11.707}, "sites": [["V", "2g", 0, 0, 0.3291], ["Pd", "1c", 0.5, 0.5, 0], ["Pd", "2e", 0, 0.5, 0.5], ["Pd", "2h", 0.5, 0.5, 0.3344], ["Pd", "4i", 0, 0.5, 0.1694], ["Ga", "1a", 0, 0, 0]], "relaxed_in": "r²SCAN", "starting_structure": "a calculated one from the Alexandria database"}, "ground_state": {"method": "r²SCAN", "program": "our DFT code", "energy_above_hull_meV_per_atom": 3, "magnetic_order": "antiferromagnetic"}, "run_times": {"this_property": ["Our DFT code, r²SCAN single point with Bader charges (24 atoms, 294 k-points, spin-polarised): 65 s on 16 vCPUs (AMD EPYC)."]}}